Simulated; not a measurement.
{"formula": "TaSe2", "space_group": "P6_3mc", "property": "plasma frequency and Fermi velocity", "method": {"name": "r²SCAN+rVV10", "program": "The DFT code and BoltzTraP2 26.3.1", "known_error": "In our tests on 28 metals, its plasma frequencies missed the measured ones by 13% in the median and were mostly too high, most of all in the magnets Fe and FeSn, at 1.7 and 2.6 times the measured."}, "notes": ["BoltzTraP2 interpolated the bands from 4727 irreducible k-points. The sums over the Fermi surface are at 300 K, without spin–orbit coupling. The plasma frequency is Drude's, unscreened. All electrons are taken to have one mean free path λ, which isn't calculated. Correlations that make electrons heavier are left out.", "These are the figures of the magnetic order that is given, and can change much with that order.", "The remaining notes are on the crystal's structure and ground state.", "The magnetic orders were compared without spin–orbit coupling, which is strong on Ta, and can change which is lowest."], "caution": "The crystal's structure or ground state is in some doubt; see the notes after the results.", "values": {"plasma_frequency_eV": 2.08, "rms_fermi_velocity_1e5_m_per_s": 2.83, "resistivity_times_mean_free_path_1e-16_ohm_m2": 35.2, "lowest_plasma_frequency_eV": 1.23, "highest_plasma_frequency_eV": 2.39, "resistivity_times_mean_free_path_along_best_axis_1e-16_ohm_m2": 25.6, "resistivity_times_mean_free_path_along_worst_axis_1e-16_ohm_m2": 146, "spin_polarisation_of_current_percent": 17}, "measured": ["Measured on TaSe2 (P63/mmc): plasma energy 0.746 eV (along c, from the spectral weight below 2,000 cm⁻¹, by infrared reflectivity, on a single crystal)."], "structure": {"cell": {"a": 3.455, "c": 25.886}, "sites": [["Ta", "2b", "1/3", "2/3", 0], ["Ta", "2b", "1/3", "2/3", 0.2492], ["Se", "2a", 0, 0, 0.0642], ["Se", "2a", 0, 0, 0.4356], ["Se", "2b", "1/3", "2/3", 0.6849], ["Se", "2b", "1/3", "2/3", 0.8136]], "relaxed_in": "r²SCAN+rVV10", "starting_structure": "a calculated one from the Alexandria database"}, "ground_state": {"method": "r²SCAN+rVV10", "program": "dft", "energy_above_hull_meV_per_atom": 0, "magnetic_order": "ferromagnetic", "kind_of_order_is_decided_in_this_method": false}, "notes_on_the_results": {"notes": ["The plasma frequency is 2.39 eV in the ab plane and 1.23 along c, with a root mean square of 2.08.", "The resistivity times λ is 25.6 × 10⁻¹⁶ Ω m² in the ab plane and 146 along c, with a harmonic mean of 35.2.", "The mean plasma frequency is 1.59 eV for the majority spin and 1.34 eV for the minority spin, which add in squares. In these sums the two spins have 0.14 and 0.32 states per eV and atom, with root-mean-square velocities of 3.93 and 2.19 × 10⁵ m/s. With one relaxation time, the current's spin polarisation is 17%, in favour of the majority spin.", "The remaining notes are on the crystal's structure and ground state.", "The crystal's relaxation moved far from the starting structure.", "The crystal's relaxation began in space group C222_1 with 12 atoms in the primitive cell, and didn't keep that symmetry, though it ended within 0.03 Å of some that it had lacked.", "The magnetic order is undecided, since the lowest states are too close to rank with confidence. DFT often gives a metal weak moments that the real one lacks, so this one's may not be real."]}, "run_times": {"this_property": ["r²SCAN+rVV10 single point with band energies, 17 runs (12 atoms, 392 k-points, spin-polarised): from 68 s (bands at 523 k-points) to 7.9 min (bands at 675 k-points) on 16 vCPUs, summing to 51 min.", "BoltzTraP2, band interpolation and Boltzmann transport, 4 runs (12 atoms, 10 bands): from 3 s (80 irreducible k-points) to 17 s (1,570 irreducible k-points) on 4 vCPUs (AMD EPYC), summing to 27 s.", "BoltzTraP2, band interpolation and Boltzmann transport (12 atoms, 10 bands, 4,727 irreducible k-points): 48 s on 32 vCPUs (AMD EPYC).", "Together these used 14 vCPU-hours."]}}